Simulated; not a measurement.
{"formula": "AgAlSe2", "space_group": "I-42d", "property": "point defect", "of": {"defect": "Al on Se's site"}, "method": {"name": "HSE06 supercell at one k-point, with the atoms held where r²SCAN left them after a search in PBEsol, and corrected for its size", "program": "VASP 6.6.1, with our DFT code for the band gap and the permittivities, and pydefect 0.10.1 for the correction", "known_error": "This sort of defect wasn't checked systematically, but donors' levels deeper than 0.1 eV were 0.3 eV from measured ones on average, and anion vacancies' 0.5 eV."}, "notes": ["Charges from +3 to −3 were calculated, in a supercell of 48 atoms whose images lie 11.0 Å apart. There, at one k-point, VASP relaxed 20 defect structures with PBEsol, and then, with r²SCAN, the best at each charge that the defect held. A relaxation stops, often at its first step in the second functional, once it is predicted to gain under 4 meV more in the first or 8 meV in the second, and that gain is counted. One that runs out of steps may have up to 50 meV left. The size correction (after Kumagai and Oba) uses a static permittivity of 8.2 to 8.6 by axis.", "The remaining notes are on the crystal's structure and ground state.", "r²SCAN puts Cu's and Ag's filled d levels too high, so such a compound's gap is typically 0.6 to 1.1 eV too narrow, and can close."], "caution": "Some of these results are doubtful; see the notes after them.", "values": {"host_band_gap_eV": 2.31, "stable_charges": null, "transition_levels": [{"charges": "+3/+1", "above_valence_band_eV": null, "below_conduction_band_eV": null}, {"charges": "+1/0", "above_valence_band_eV": null, "below_conduction_band_eV": null}, {"charges": "0/-1", "above_valence_band_eV": 1.68, "below_conduction_band_eV": 0.63}]}, "structure": {"cell": {"a": 6.001, "c": 10.935}, "sites": [["Ag", "4a", 0, 0, 0], ["Al", "4b", 0, 0, 0.5], ["Se", "8d", 0.2875, 0.25, 0.125]], "relaxed_in": "r²SCAN", "starting_structure": "a measured one from the Crystallography Open Database"}, "ground_state": {"method": "r²SCAN", "program": "our DFT code", "energy_above_hull_meV_per_atom": 0, "magnetic_order": "none"}, "notes_on_the_results": {"notes": ["VASP then ran HSE06 on five of the defect's structures and on the perfect cell, with the atoms held. Those are the states that were stable in r²SCAN or might become so, and the hybrid hasn't tested any other charge. The valence-band top is the perfect cell's highest level, moved by r²SCAN's step from its k-point to the true top, and the gap of 2.3 eV is HSE06's by our DFT code.", "The study in r²SCAN has these doubts. A separate search, for the crystal's doping limits, found this defect lower, with a formation energy at the valence-band top of 2.20 eV at a charge of +3. So which charges are stable isn't settled, nor is any level or energy that this undercuts. The hybrid ran only on its structures, so a level beside a charge of +3 and +1 isn't settled here either.", "As the Fermi level rises through the gap, the defect's charge seems to go from +3 to +1, then 0, then −1. (+3/+1) isn't settled, and came out 0.45 eV above the valence-band top and 1.85 eV below the conduction-band bottom. It takes more than one electron at once (negative U), and there the charge +2 lies 0.28 eV higher. (+1/0) isn't settled, and came out 1.32 eV above the valence-band top and 0.99 eV below the conduction-band bottom. (0/−1) lies 1.68 eV above the valence-band top and 0.63 eV below the conduction-band bottom.", "Counting from the valence-band top, the study from r²SCAN's energies, in the same gap, has (+3/+1) at 0.38 eV; (+1/0) at 1.24 eV; (0/−1) at 1.67 eV. Not all of that study's levels are settled.", "At a charge of −1, it has 2 Al at 2.48 Å and 2 Ag at 2.50 to 2.53 Å, where Se had 2 Al at 2.40 Å and 2 Ag at 2.66 Å, and 2 Ag atoms have moved 0.7 to 0.8 Å off their sites. At a charge of 0, with one unpaired electron and 67% of the atoms' spin on two Ag, one Al and two Se, it has 2 Al at 2.50 to 2.54 Å and 2 Ag at 2.54 to 2.61 Å, where Se had 2 Al at 2.40 Å and 2 Ag at 2.66 Å, and one Ag atom has moved 1.0 Å off its site. At a charge of +1, it has 2 Al at 2.60 Å and 2 Ag at 2.74 to 2.83 Å, where Se had 2 Al at 2.40 Å and 2 Ag at 2.66 Å. At a charge of +3, it has 2 Ag at 2.60 to 2.90 Å and 3 Se at 2.78 to 3.12 Å, where Se had 2 Al at 2.40 Å and 2 Ag at 2.66 Å, and lies 1.6 Å off the site, and one Al atom has moved 1.2 Å away from the defect's site.", "No charge more positive than +3 was calculated, though it may reach one, so a level may be missing. Only the nearest neighbours are listed, so longer bonds may be left out."]}, "run_times": {"this_property": ["Our DFT code, r²SCAN single point (8 atoms, 75 k-points): 19 s on 4 vCPUs (Intel Xeon).", "Our DFT code, HSE06 single point with band energies (8 atoms, 75 k-points, bands at 2 k-points): 33 s on 16 vCPUs (Intel Xeon).", "Our DFT code, r²SCAN single point with band energies (8 atoms, 5×5×5 k-mesh, bands at 4 k-points): 10 s on 4 vCPUs (Intel Xeon).", "Our DFT code, r²SCAN DFPT Γ-point phonons, permittivity and Born charges with their ground state (8 atoms, 75 k-points, 672-point k-mesh for the field's response in a reduced basis): 12 min on 16 vCPUs (Intel Xeon).", "pydefect, finite-size charge corrections, 27 runs: 2 to 3 s each on 4 vCPUs (AMD EPYC), summing to 62 s.", "Its runs, timed or not, include those on the perfect crystal, and the semilocal search for the defect's structures."]}}